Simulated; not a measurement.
{"material": "amorphous Ti₀.₈Ga₀.₂O₁.₉ on GaN", "family": "amorphous insulators on GaN and silicon carbide", "design": {"channel": "GaN", "host": "Ti", "guest": "Ga", "share": 0.2, "nitrogen": 0}, "what": "one periodic stack of amorphous Ti₀.₈Ga₀.₂O₁.₉ and GaN(0001), with two interfaces", "formula": "Ga128Ti32H18N120O85", "method": "Quenched from the melt with the learned potential PET-MAD, and partly relaxed in r²SCAN with the channel's inner planes held. The barriers use this stack's line-up, HSE06 edges for the channel, and dielectric-dependent PBE0 edges for the vibrating glass. The channel is two mirrored halves, whose backs are capped with hydrogen and face each other across a gap.", "check_against_measurements": {"summary": "Barriers for holes were compared with 18 photoemission values from three groups, mostly of simple oxides on GaN. A change of insulator within one group's values was 0.63 eV off, against 1.03 eV for predicting no change, but among the metal oxides alone it was hardly better than predicting no change. Barriers for electrons failed the same check (1.6 eV off, no better than no change), and oxynitrides, the interface's own dipole and the other properties are unchecked.", "properties": {"barrier for holes": {"bar": "missed, with an error in a change of 0.63 eV, where 0.5 was allowed and predicting no change gives 1.03", "least_change_taken_as_resolved": "0.65 eV"}}, "failed": {"barrier for electrons": "an error in a change of 1.63 eV, against a bar of 0.50 and 1.60 for predicting no change"}}, "known_limit": "Against 12 measured cases on GaN and SiC, ten of this method's conduction edges were within about 0.8 eV, as often high as low. MgO's was about 3 eV too low, and that of an oxide of Al and Ti 1.5 eV too high. So a change in the barrier for electrons between insulators was no better than predicting none.", "caveats": ["By our own rule, a cell is partly crystallised if its cations' strongest Bragg peak is over half a perfect crystal's. Glassy ones have 0.15 to 0.4 of it, and some lie between.", "The hybrid's gaps of these glasses can miss those of real films by about 2 eV either way. Silica's is 9.9 eV against a measured 8.9 (Afanas'ev and Stesmans, 2000), and MgO's barriers on GaN are 2.3 eV for holes and 0.1 for electrons, against a measured 1.2 and 2.8 (Supardan and colleagues, 2019)."], "against_photoemission": "This very pair wasn't compared. In the check's TiO₂ on GaN, the insulator's conduction edge over the channel's valence edge is 0.53 eV above one group's measured value, and the barrier for holes is 0.34 eV above one group's measured value. This design may miss by another amount.", "quench_ps": 14.1, "partly_crystallised": false, "strongest_bragg_peak_of_the_cations": 0.26, "barriers_ev": {"electrons": 0.476, "holes": 1.203}, "r2scan_gap_at_one_k_point_ev": 2.271, "largest_force_left_ev_angstrom": 0.124, "structure_from_learned_potential": {"lattice_angstrom": [[9.567, 5.524, 0.0], [-9.567, 5.524, 0.0], [0.0, 0.0, 45.857]], "sites_fractional": [["Ga", 0.9878, 0.4932, 0.6122], ["Ga", 0.156, 0.8362, 0.6132], ["Ga", 0.9857, 0.9963, 0.6126], ["Ga", 0.1592, 0.3252, 0.6124], ["Ga", 0.3179, 0.6603, 0.6135], ["Ga", 0.3255, 0.1651, 0.6102], ["Ga", 0.494, 0.4976, 0.61], ["Ga", 0.6575, 0.829, 0.6095], ["Ga", 0.4877, 0.9967, 0.6115], ["Ga", 0.6589, 0.3332, 0.6111], ["Ga", 0.8263, 0.6636, 0.6134], ["Ga", 0.8211, 0.1604, 0.6096], ["N", 0.1542, 0.6659, 0.5991], ["N", 0.3221, 0.9967, 0.5966], ["N", 0.1553, 0.1589, 0.5975], ["N", 0.3243, 0.4968, 0.5986], ["N", 0.4868, 0.8273, 0.5988], ["N", 0.4931, 0.3312, 0.5966], ["N", 0.6621, 0.6638, 0.5971], ["N", 0.8235, 0.9958, 0.5959], ["N", 0.655, 0.1649, 0.5976], ["N", 0.8264, 0.4986, 0.5978], ["N", 0.989, 0.8309, 0.5983], ["N", 0.9929, 0.3287, 0.5985], ["Ga", 0.165, 0.6673, 0.5561], ["Ga", 0.3314, 0.9993, 0.5549], ["Ga", 0.1649, 0.1652, 0.5553], ["Ga", 0.332, 0.4998, 0.5556], ["Ga", 0.4978, 0.8324, 0.5556], ["Ga", 0.4994, 0.3329, 0.5547], ["Ga", 0.6672, 0.6663, 0.555], ["Ga", 0.8331, 0.9993, 0.5544], ["Ga", 0.6646, 0.1665, 0.5551], ["Ga", 0.8328, 0.5005, 0.5554], ["Ga", 0.9988, 0.8331, 0.5559], ["Ga", 0.9997, 0.3331, 0.5555], ["N", 0.0, 0.5, 0.5413], ["N", 0.1667, 0.8333, 0.5413], ["N", 0.0, 0.0, 0.5413], ["N", 0.1667, 0.3333, 0.5413], ["N", 0.3333, 0.6667, 0.5413], ["N", 0.3333, 0.1667, 0.5413], ["N", 0.5, 0.5, 0.5413], ["N", 0.6667, 0.8333, 0.5413], ["N", 0.5, 0.0, 0.5413], ["N", 0.6667, 0.3333, 0.5413], ["N", 0.8333, 0.6667, 0.5413], ["N", 0.8333, 0.1667, 0.5413], ["Ga", 0.0, 0.5, 0.4986], ["Ga", 0.1667, 0.8333, 0.4986], ["Ga", 0.0, 0.0, 0.4986], ["Ga", 0.1667, 0.3333, 0.4986], ["Ga", 0.3333, 0.6667, 0.4986], ["Ga", 0.3333, 0.1667, 0.4986], ["Ga", 0.5, 0.5, 0.4986], ["Ga", 0.6667, 0.8333, 0.4986], ["Ga", 0.5, 0.0, 0.4986], ["Ga", 0.6667, 0.3333, 0.4986], ["Ga", 0.8333, 0.6667, 0.4986], ["Ga", 0.8333, 0.1667, 0.4986], ["N", 0.1667, 0.6667, 0.4846], ["N", 0.3333, 1.0, 0.4846], ["N", 0.1667, 0.1667, 0.4846], ["N", 0.3333, 0.5, 0.4846], ["N", 0.5, 0.8333, 0.4846], ["N", 0.5, 0.3333, 0.4846], ["N", 0.6667, 0.6667, 0.4846], ["N", 0.8333, 1.0, 0.4846], ["N", 0.6667, 0.1667, 0.4846], ["N", 0.8333, 0.5, 0.4846], ["N", 0.0, 0.8333, 0.4846], ["N", 1.0, 0.3333, 0.4846], ["Ga", 0.1667, 0.6667, 0.4419], ["Ga", 0.3333, 1.0, 0.4419], ["Ga", 0.1667, 0.1667, 0.4419], ["Ga", 0.3333, 0.5, 0.4419], ["Ga", 0.5, 0.8333, 0.4419], ["Ga", 0.5, 0.3333, 0.4419], ["Ga", 0.6667, 0.6667, 0.4419], ["Ga", 0.8333, 1.0, 0.4419], ["Ga", 0.6667, 0.1667, 0.4419], ["Ga", 0.8333, 0.5, 0.4419], ["Ga", 0.0, 0.8333, 0.4419], ["Ga", 1.0, 0.3333, 0.4419], ["N", 0.0, 0.5, 0.428], ["N", 0.1667, 0.8333, 0.428], ["N", 0.0, 0.0, 0.428], ["N", 0.1667, 0.3333, 0.428], ["N", 0.3333, 0.6667, 0.428], ["N", 0.3333, 0.1667, 0.428], ["N", 0.5, 0.5, 0.428], ["N", 0.6667, 0.8333, 0.428], ["N", 0.5, 0.0, 0.428], ["N", 0.6667, 0.3333, 0.428], ["N", 0.8333, 0.6667, 0.428], ["N", 0.8333, 0.1667, 0.428], ["Ga", 0.0, 0.5, 0.3853], ["Ga", 0.1667, 0.8333, 0.3853], ["Ga", 0.0, 0.0, 0.3853], ["Ga", 0.1667, 0.3333, 0.3853], ["Ga", 0.3333, 0.6667, 0.3853], ["Ga", 0.3333, 0.1667, 0.3853], ["Ga", 0.5, 0.5, 0.3853], ["Ga", 0.6667, 0.8333, 0.3853], ["Ga", 0.5, 0.0, 0.3853], ["Ga", 0.6667, 0.3333, 0.3853], ["Ga", 0.8333, 0.6667, 0.3853], ["Ga", 0.8333, 0.1667, 0.3853], ["N", 0.1667, 0.6667, 0.3713], ["N", 0.3333, 1.0, 0.3713], ["N", 0.1667, 0.1667, 0.3713], ["N", 0.3333, 0.5, 0.3713], ["N", 0.5, 0.8333, 0.3713], ["N", 0.5, 0.3333, 0.3713], ["N", 0.6667, 0.6667, 0.3713], ["N", 0.8333, 1.0, 0.3713], ["N", 0.6667, 0.1667, 0.3713], ["N", 0.8333, 0.5, 0.3713], ["N", 0.0, 0.8333, 0.3713], ["N", 1.0, 0.3333, 0.3713], ["H", 0.3333, 1.0, 0.3491], ["H", 0.1667, 0.1667, 0.3491], ["H", 0.3333, 0.5, 0.3491], ["H", 0.5, 0.8333, 0.3491], ["H", 0.6667, 0.6667, 0.3491], ["H", 0.6667, 0.1667, 0.3491], ["H", 0.8333, 0.5, 0.3491], ["H", 0.0, 0.8333, 0.3491], ["H", 1.0, 0.3333, 0.3491], ["Ga", 0.0032, 0.5004, 0.0004], ["Ga", 0.1713, 0.8315, 0.0004], ["Ga", 0.0045, 0.9995, 0.999], ["Ga", 0.1705, 0.3305, 0.9996], ["Ga", 0.3374, 0.6651, 0.001], ["Ga", 0.3369, 0.1656, 0.0023], ["Ga", 0.5045, 0.497, 0.9997], ["Ga", 0.6703, 0.8332, 0.9985], ["Ga", 0.502, 0.9975, 0.0023], ["Ga", 0.6744, 0.336, 0.0006], ["Ga", 0.8394, 0.6681, 0.9971], ["Ga", 0.8361, 0.1659, 0.9995], ["N", 0.1697, 0.6655, 0.0148], ["N", 0.3351, 0.9973, 0.0149], ["N", 0.1685, 0.1641, 0.0147], ["N", 0.3372, 0.4971, 0.0136], ["N", 0.5037, 0.8308, 0.0146], ["N", 0.505, 0.3312, 0.0148], ["N", 0.6722, 0.6674, 0.0123], ["N", 0.8383, 0.9995, 0.0134], ["N", 0.6696, 0.1673, 0.0144], ["N", 0.8386, 0.5037, 0.0141], ["N", 0.0041, 0.8327, 0.0131], ["N", 0.0034, 0.3328, 0.013], ["Ga", 0.167, 0.6667, 0.0568], ["Ga", 0.3332, 0.9993, 0.0572], ["Ga", 0.1663, 0.1659, 0.0568], ["Ga", 0.3339, 0.4992, 0.0563], ["Ga", 0.5008, 0.8326, 0.0568], ["Ga", 0.501, 0.3333, 0.0569], ["Ga", 0.6681, 0.6672, 0.0556], ["Ga", 0.8341, 0.9997, 0.056], ["Ga", 0.6674, 0.1673, 0.0567], ["Ga", 0.8342, 0.5013, 0.0564], ["Ga", 0.0002, 0.8331, 0.0559], ["Ga", 0.0004, 0.3332, 0.0561], ["N", 0.0, 0.5, 0.0706], ["N", 0.1667, 0.8333, 0.0706], ["N", 0.0, 0.0, 0.0706], ["N", 0.1667, 0.3333, 0.0706], ["N", 0.3333, 0.6667, 0.0706], ["N", 0.3333, 0.1667, 0.0706], ["N", 0.5, 0.5, 0.0706], ["N", 0.6667, 0.8333, 0.0706], ["N", 0.5, 0.0, 0.0706], ["N", 0.6667, 0.3333, 0.0706], ["N", 0.8333, 0.6667, 0.0706], ["N", 0.8333, 0.1667, 0.0706], ["Ga", 0.0, 0.5, 0.1133], ["Ga", 0.1667, 0.8333, 0.1133], ["Ga", 0.0, 0.0, 0.1133], ["Ga", 0.1667, 0.3333, 0.1133], ["Ga", 0.3333, 0.6667, 0.1133], ["Ga", 0.3333, 0.1667, 0.1133], ["Ga", 0.5, 0.5, 0.1133], ["Ga", 0.6667, 0.8333, 0.1133], ["Ga", 0.5, 0.0, 0.1133], ["Ga", 0.6667, 0.3333, 0.1133], ["Ga", 0.8333, 0.6667, 0.1133], ["Ga", 0.8333, 0.1667, 0.1133], ["N", 0.1667, 0.6667, 0.1272], ["N", 0.3333, 1.0, 0.1272], ["N", 0.1667, 0.1667, 0.1272], ["N", 0.3333, 0.5, 0.1272], ["N", 0.5, 0.8333, 0.1272], ["N", 0.5, 0.3333, 0.1272], ["N", 0.6667, 0.6667, 0.1272], ["N", 0.8333, 1.0, 0.1272], ["N", 0.6667, 0.1667, 0.1272], ["N", 0.8333, 0.5, 0.1272], ["N", 0.0, 0.8333, 0.1272], ["N", 1.0, 0.3333, 0.1272], ["Ga", 0.1667, 0.6667, 0.1699], ["Ga", 0.3333, 1.0, 0.1699], ["Ga", 0.1667, 0.1667, 0.1699], ["Ga", 0.3333, 0.5, 0.1699], ["Ga", 0.5, 0.8333, 0.1699], ["Ga", 0.5, 0.3333, 0.1699], ["Ga", 0.6667, 0.6667, 0.1699], ["Ga", 0.8333, 1.0, 0.1699], ["Ga", 0.6667, 0.1667, 0.1699], ["Ga", 0.8333, 0.5, 0.1699], ["Ga", 0.0, 0.8333, 0.1699], ["Ga", 1.0, 0.3333, 0.1699], ["N", 0.0, 0.5, 0.1839], ["N", 0.1667, 0.8333, 0.1839], ["N", 0.0, 0.0, 0.1839], ["N", 0.1667, 0.3333, 0.1839], ["N", 0.3333, 0.6667, 0.1839], ["N", 0.3333, 0.1667, 0.1839], ["N", 0.5, 0.5, 0.1839], ["N", 0.6667, 0.8333, 0.1839], ["N", 0.5, 0.0, 0.1839], ["N", 0.6667, 0.3333, 0.1839], ["N", 0.8333, 0.6667, 0.1839], ["N", 0.8333, 0.1667, 0.1839], ["Ga", 0.0, 0.5, 0.2265], ["Ga", 0.1667, 0.8333, 0.2265], ["Ga", 0.0, 0.0, 0.2265], ["Ga", 0.1667, 0.3333, 0.2265], ["Ga", 0.3333, 0.6667, 0.2265], ["Ga", 0.3333, 0.1667, 0.2265], ["Ga", 0.5, 0.5, 0.2265], ["Ga", 0.6667, 0.8333, 0.2265], ["Ga", 0.5, 0.0, 0.2265], ["Ga", 0.6667, 0.3333, 0.2265], ["Ga", 0.8333, 0.6667, 0.2265], ["Ga", 0.8333, 0.1667, 0.2265], ["N", 0.1667, 0.6667, 0.2405], ["N", 0.3333, 1.0, 0.2405], ["N", 0.1667, 0.1667, 0.2405], ["N", 0.3333, 0.5, 0.2405], ["N", 0.5, 0.8333, 0.2405], ["N", 0.5, 0.3333, 0.2405], ["N", 0.6667, 0.6667, 0.2405], ["N", 0.8333, 1.0, 0.2405], ["N", 0.6667, 0.1667, 0.2405], ["N", 0.8333, 0.5, 0.2405], ["N", 0.0, 0.8333, 0.2405], ["N", 1.0, 0.3333, 0.2405], ["H", 0.3333, 1.0, 0.2627], ["H", 0.1667, 0.1667, 0.2627], ["H", 0.3333, 0.5, 0.2627], ["H", 0.5, 0.8333, 0.2627], ["H", 0.6667, 0.6667, 0.2627], ["H", 0.6667, 0.1667, 0.2627], ["H", 0.8333, 0.5, 0.2627], ["H", 0.0, 0.8333, 0.2627], ["H", 1.0, 0.3333, 0.2627], ["O", 0.306, 0.628, 0.7976], ["O", 0.0277, 0.9943, 0.9583], ["O", 0.7805, 0.8063, 0.6949], ["O", 0.8828, 0.1311, 0.6971], ["Ti", 0.1423, 0.467, 0.8198], ["O", 0.9194, 0.1598, 0.8727], ["Ti", 0.4924, 0.4748, 0.7296], ["Ti", 0.5652, 0.9807, 0.7777], ["O", 0.2291, 0.6299, 0.7138], ["O", 0.8751, 0.6832, 0.9567], ["O", 0.1513, 0.8731, 0.8105], ["O", 0.7593, 0.0918, 0.6464], ["O", 0.6021, 0.8421, 0.7914], ["O", 0.9716, 0.0066, 0.8323], ["Ti", 0.806, 0.4624, 0.6804], ["O", 0.8903, 0.4876, 0.8548], ["Ti", 0.3196, 0.009, 0.6728], ["Ti", 0.7663, 0.9821, 0.6723], ["O", 0.6643, 0.3596, 0.6515], ["O", 0.5379, 0.1015, 0.7485], ["O", 0.1863, 0.9902, 0.92], ["O", 0.4145, 0.201, 0.8041], ["O", 0.4372, 0.013, 0.8473], ["Ti", 0.0016, 0.0502, 0.8747], ["Ti", 0.6612, 0.0025, 0.9437], ["O", 0.3807, 0.3875, 0.8539], ["O", 0.0941, 0.4504, 0.8575], ["Ti", 0.8449, 0.2791, 0.7832], ["Ga", 0.1794, 0.4633, 0.7358], ["Ti", 0.9847, 0.8706, 0.8033], ["O", 0.0049, 0.8244, 0.7142], ["O", 0.2541, 0.0366, 0.749], ["O", 0.7571, 0.3166, 0.703], ["Ti", 0.1139, 0.5237, 0.6775], ["O", 0.9235, 0.7896, 0.7672], ["O", 0.5207, 0.4697, 0.9612], ["Ti", 0.6232, 0.6557, 0.6743], ["O", 0.9285, 0.8997, 0.8998], ["O", 0.9508, 0.4519, 0.6524], ["Ga", 0.1266, 0.7436, 0.719], ["Ti", 0.3268, 0.2426, 0.879], ["O", 0.01, 0.5213, 0.9598], ["O", 0.6551, 0.1487, 0.8028], ["O", 0.2509, 0.6156, 0.6519], ["O", 0.6658, 0.8563, 0.959], ["O", 0.3543, 0.5063, 0.7483], ["O", 0.4948, 0.9851, 0.9618], ["O", 0.4697, 0.8078, 0.7462], ["Ga", 0.2451, 0.9415, 0.8477], ["O", 0.817, 0.4214, 0.7878], ["O", 0.3114, 0.6486, 0.9615], ["O", 0.4924, 0.6655, 0.6967], ["O", 0.3449, 0.1805, 0.65], ["Ti", 0.928, 0.1586, 0.7341], ["O", 0.2269, 0.3363, 0.8088], ["Ga", 0.0615, 0.1669, 0.8084], ["O", 0.4882, 0.3435, 0.7508], ["Ti", 0.5622, 0.1972, 0.8328], ["Ti", 0.5301, 0.0797, 0.8895], ["O", 0.1583, 0.7627, 0.8613], ["O", 0.9946, 0.5895, 0.6965], ["O", 0.6945, 0.48, 0.9135], ["Ti", 0.3527, 0.0033, 0.9383], ["O", 0.5968, 0.9687, 0.6972], ["O", 0.8621, 0.7004, 0.8213], ["O", 0.6515, 0.0285, 0.9041], ["Ti", 0.2116, 0.7449, 0.7923], ["O", 0.473, 0.2197, 0.8708], ["O", 0.0024, 0.6776, 0.9129], ["O", 0.3015, 0.8748, 0.7021], ["O", 0.8331, 0.666, 0.6545], ["O", 0.1977, 0.8295, 0.9592], ["O", 0.5162, 0.1694, 0.9228], ["O", 0.1423, 0.7214, 0.7581], ["O", 0.1203, 0.3823, 0.6983], ["O", 0.3365, 0.1525, 0.9618], ["O", 0.1187, 0.202, 0.7316], ["O", 0.5059, 0.5469, 0.8008], ["O", 0.1554, 0.0647, 0.6941], ["Ti", 0.8169, 0.5193, 0.8224], ["O", 0.1686, 0.289, 0.9606], ["Ti", 0.4807, 0.6685, 0.7781], ["O", 0.3727, 0.9264, 0.9052], ["O", 0.0563, 0.0489, 0.7803], ["Ti", 0.0656, 0.6085, 0.8808], ["Ga", 0.9673, 0.8437, 0.6726], ["O", 0.1535, 0.2848, 0.6511], ["Ti", 0.8473, 0.5102, 0.934], ["O", 0.7747, 0.1194, 0.7583], ["Ga", 0.603, 0.1375, 0.7101], ["Ti", 0.1, 0.0218, 0.7363], ["Ti", 0.4319, 0.7926, 0.7091], ["Ti", 0.8132, 0.7832, 0.7362], ["O", 0.6297, 0.657, 0.7475], ["O", 0.1937, 0.0682, 0.8602], ["O", 0.1377, 0.8753, 0.653], ["O", 0.0052, 0.3492, 0.7535], ["Ti", 0.5478, 0.3628, 0.9366], ["O", 0.6967, 0.2132, 0.8604], ["O", 0.6459, 0.507, 0.6981], ["O", 0.6423, 0.8033, 0.6498], ["O", 0.8829, 0.9679, 0.7391], ["O", 0.8035, 0.149, 0.9603], ["O", 0.6252, 0.3988, 0.8277], ["Ti", 0.0069, 0.8531, 0.9302], ["Ga", 0.423, 0.1627, 0.7643], ["Ti", 0.887, 0.3096, 0.8722], ["O", 0.5165, 0.4986, 0.6498], ["O", 0.9306, 0.9713, 0.6522], ["Ti", 0.1829, 0.2454, 0.6873], ["O", 0.3688, 0.3585, 0.6975], ["O", 0.9013, 0.4, 0.9054], ["Ti", 0.1937, 0.1738, 0.9386], ["O", 0.4247, 0.9734, 0.6494], ["O", 0.0675, 0.5737, 0.8097], ["O", 0.3931, 0.91, 0.7909], ["O", 0.7066, 0.3737, 0.9605], ["O", 0.1955, 0.6093, 0.9056], ["Ga", 0.4947, 0.3304, 0.6714], ["O", 0.3726, 0.3041, 0.9172], ["Ti", 0.4236, 0.3767, 0.8167], ["O", 0.4687, 0.1675, 0.6936], ["O", 0.9695, 0.2784, 0.8107], ["O", 0.1352, 0.185, 0.8996], ["Ti", 0.1781, 0.6547, 0.9422]]}, "structure_after_r2scan": {"lattice_angstrom": [[9.567, 5.524, 0.0], [-9.567, 5.524, 0.0], [0.0, 0.0, 45.857]], "sites_fractional": [["Ga", 0.9917, 0.4961, 0.6122], ["Ga", 0.1597, 0.8395, 0.6133], ["Ga", 0.9896, 0.9997, 0.6124], ["Ga", 0.1637, 0.3285, 0.6126], ["Ga", 0.3216, 0.6634, 0.6133], ["Ga", 0.3296, 0.1681, 0.6104], ["Ga", 0.4978, 0.5009, 0.6106], ["Ga", 0.661, 0.8316, 0.6098], ["Ga", 0.4913, 0.9989, 0.6113], ["Ga", 0.6627, 0.3364, 0.6116], ["Ga", 0.8307, 0.6672, 0.6135], ["Ga", 0.8251, 0.1637, 0.6096], ["N", 0.1573, 0.6684, 0.5993], ["N", 0.3256, 0.9993, 0.5969], ["N", 0.1593, 0.1621, 0.5977], ["N", 0.3281, 0.4997, 0.5988], ["N", 0.4906, 0.8297, 0.5988], ["N", 0.497, 0.3347, 0.5969], ["N", 0.6655, 0.6666, 0.5974], ["N", 0.8261, 0.9981, 0.5962], ["N", 0.6586, 0.1675, 0.5979], ["N", 0.83, 0.5015, 0.598], ["N", 0.9929, 0.8341, 0.5984], ["N", 0.9967, 0.3314, 0.5986], ["Ga", 0.1653, 0.6676, 0.5561], ["Ga", 0.3317, 0.9995, 0.555], ["Ga", 0.1653, 0.1656, 0.5553], ["Ga", 0.3326, 0.5, 0.5557], ["Ga", 0.4983, 0.8326, 0.5556], ["Ga", 0.4999, 0.3334, 0.5548], ["Ga", 0.6675, 0.6666, 0.5551], ["Ga", 0.8332, 0.9995, 0.5545], ["Ga", 0.665, 0.1669, 0.5552], ["Ga", 0.8331, 0.5008, 0.5555], ["Ga", 0.9991, 0.8334, 0.5559], ["Ga", 0.0002, 0.3334, 0.5555], ["N", 0.0, 0.5, 0.5413], ["N", 0.1667, 0.8333, 0.5413], ["N", 0.0, 0.0, 0.5413], ["N", 0.1667, 0.3333, 0.5413], ["N", 0.3333, 0.6667, 0.5413], ["N", 0.3333, 0.1667, 0.5413], ["N", 0.5, 0.5, 0.5413], ["N", 0.6667, 0.8333, 0.5413], ["N", 0.5, 0.0, 0.5413], ["N", 0.6667, 0.3333, 0.5413], ["N", 0.8333, 0.6667, 0.5413], ["N", 0.8333, 0.1667, 0.5413], ["Ga", 0.0, 0.5, 0.4986], ["Ga", 0.1667, 0.8333, 0.4986], ["Ga", 0.0, 0.0, 0.4986], ["Ga", 0.1667, 0.3333, 0.4986], ["Ga", 0.3333, 0.6667, 0.4986], ["Ga", 0.3333, 0.1667, 0.4986], ["Ga", 0.5, 0.5, 0.4986], ["Ga", 0.6667, 0.8333, 0.4986], ["Ga", 0.5, 0.0, 0.4986], ["Ga", 0.6667, 0.3333, 0.4986], ["Ga", 0.8333, 0.6667, 0.4986], ["Ga", 0.8333, 0.1667, 0.4986], ["N", 0.1667, 0.6667, 0.4846], ["N", 0.3333, 1.0, 0.4846], ["N", 0.1667, 0.1667, 0.4846], ["N", 0.3333, 0.5, 0.4846], ["N", 0.5, 0.8333, 0.4846], ["N", 0.5, 0.3333, 0.4846], ["N", 0.6667, 0.6667, 0.4846], ["N", 0.8333, 1.0, 0.4846], ["N", 0.6667, 0.1667, 0.4846], ["N", 0.8333, 0.5, 0.4846], ["N", 0.0, 0.8333, 0.4846], ["N", 1.0, 0.3333, 0.4846], ["Ga", 0.1667, 0.6667, 0.4419], ["Ga", 0.3333, 1.0, 0.4419], ["Ga", 0.1667, 0.1667, 0.4419], ["Ga", 0.3333, 0.5, 0.4419], ["Ga", 0.5, 0.8333, 0.4419], ["Ga", 0.5, 0.3333, 0.4419], ["Ga", 0.6667, 0.6667, 0.4419], ["Ga", 0.8333, 1.0, 0.4419], ["Ga", 0.6667, 0.1667, 0.4419], ["Ga", 0.8333, 0.5, 0.4419], ["Ga", 0.0, 0.8333, 0.4419], ["Ga", 1.0, 0.3333, 0.4419], ["N", 0.0, 0.5, 0.428], ["N", 0.1667, 0.8333, 0.428], ["N", 0.0, 0.0, 0.428], ["N", 0.1667, 0.3333, 0.428], ["N", 0.3333, 0.6667, 0.428], ["N", 0.3333, 0.1667, 0.428], ["N", 0.5, 0.5, 0.428], ["N", 0.6667, 0.8333, 0.428], ["N", 0.5, 0.0, 0.428], ["N", 0.6667, 0.3333, 0.428], ["N", 0.8333, 0.6667, 0.428], ["N", 0.8333, 0.1667, 0.428], ["Ga", 0.0, 0.5, 0.3853], ["Ga", 0.1667, 0.8333, 0.3853], ["Ga", 0.0, 0.0, 0.3853], ["Ga", 0.1667, 0.3333, 0.3853], ["Ga", 0.3333, 0.6667, 0.3853], ["Ga", 0.3333, 0.1667, 0.3853], ["Ga", 0.5, 0.5, 0.3853], ["Ga", 0.6667, 0.8333, 0.3853], ["Ga", 0.5, 0.0, 0.3853], ["Ga", 0.6667, 0.3333, 0.3853], ["Ga", 0.8333, 0.6667, 0.3853], ["Ga", 0.8333, 0.1667, 0.3853], ["N", 0.1667, 0.6667, 0.3713], ["N", 0.3333, 1.0, 0.3713], ["N", 0.1667, 0.1667, 0.3713], ["N", 0.3333, 0.5, 0.3713], ["N", 0.5, 0.8333, 0.3713], ["N", 0.5, 0.3333, 0.3713], ["N", 0.6667, 0.6667, 0.3713], ["N", 0.8333, 1.0, 0.3713], ["N", 0.6667, 0.1667, 0.3713], ["N", 0.8333, 0.5, 0.3713], ["N", 0.0, 0.8333, 0.3713], ["N", 1.0, 0.3333, 0.3713], ["H", 0.3333, 1.0, 0.3491], ["H", 0.1667, 0.1667, 0.3491], ["H", 0.3333, 0.5, 0.3491], ["H", 0.5, 0.8333, 0.3491], ["H", 0.6667, 0.6667, 0.3491], ["H", 0.6667, 0.1667, 0.3491], ["H", 0.8333, 0.5, 0.3491], ["H", 0.0, 0.8333, 0.3491], ["H", 1.0, 0.3333, 0.3491], ["Ga", 0.0055, 0.5023, 0.0006], ["Ga", 0.1744, 0.8335, 0.0003], ["Ga", 0.0075, 0.0012, 0.999], ["Ga", 0.1726, 0.3318, 0.9997], ["Ga", 0.3396, 0.6663, 0.0016], ["Ga", 0.3392, 0.1675, 0.0024], ["Ga", 0.5072, 0.4995, 0.9998], ["Ga", 0.6723, 0.8356, 0.9987], ["Ga", 0.5043, 0.9993, 0.0026], ["Ga", 0.677, 0.3384, 0.0005], ["Ga", 0.8426, 0.6707, 0.9973], ["Ga", 0.8377, 0.167, 0.9999], ["N", 0.1718, 0.6673, 0.0149], ["N", 0.3374, 0.9993, 0.015], ["N", 0.171, 0.1657, 0.0148], ["N", 0.3394, 0.4981, 0.0137], ["N", 0.5059, 0.8327, 0.0148], ["N", 0.5077, 0.3334, 0.0146], ["N", 0.6749, 0.6698, 0.0124], ["N", 0.841, 0.0012, 0.0134], ["N", 0.6717, 0.1694, 0.0144], ["N", 0.8411, 0.5059, 0.0141], ["N", 0.0072, 0.8348, 0.0132], ["N", 0.0057, 0.3345, 0.013], ["Ga", 0.167, 0.6669, 0.0569], ["Ga", 0.3333, 0.9995, 0.0572], ["Ga", 0.1664, 0.1661, 0.0568], ["Ga", 0.3341, 0.4993, 0.0564], ["Ga", 0.501, 0.8329, 0.0569], ["Ga", 0.5013, 0.3336, 0.0568], ["Ga", 0.6684, 0.6676, 0.0556], ["Ga", 0.8344, 0.9999, 0.056], ["Ga", 0.6675, 0.1677, 0.0568], ["Ga", 0.8344, 0.5016, 0.0564], ["Ga", 0.0005, 0.8333, 0.0559], ["Ga", 0.0008, 0.3335, 0.0561], ["N", 0.0, 0.5, 0.0706], ["N", 0.1667, 0.8333, 0.0706], ["N", 0.0, 0.0, 0.0706], ["N", 0.1667, 0.3333, 0.0706], ["N", 0.3333, 0.6667, 0.0706], ["N", 0.3333, 0.1667, 0.0706], ["N", 0.5, 0.5, 0.0706], ["N", 0.6667, 0.8333, 0.0706], ["N", 0.5, 0.0, 0.0706], ["N", 0.6667, 0.3333, 0.0706], ["N", 0.8333, 0.6667, 0.0706], ["N", 0.8333, 0.1667, 0.0706], ["Ga", 0.0, 0.5, 0.1133], ["Ga", 0.1667, 0.8333, 0.1133], ["Ga", 0.0, 0.0, 0.1133], ["Ga", 0.1667, 0.3333, 0.1133], ["Ga", 0.3333, 0.6667, 0.1133], ["Ga", 0.3333, 0.1667, 0.1133], ["Ga", 0.5, 0.5, 0.1133], ["Ga", 0.6667, 0.8333, 0.1133], ["Ga", 0.5, 0.0, 0.1133], ["Ga", 0.6667, 0.3333, 0.1133], ["Ga", 0.8333, 0.6667, 0.1133], ["Ga", 0.8333, 0.1667, 0.1133], ["N", 0.1667, 0.6667, 0.1272], ["N", 0.3333, 1.0, 0.1272], ["N", 0.1667, 0.1667, 0.1272], ["N", 0.3333, 0.5, 0.1272], ["N", 0.5, 0.8333, 0.1272], ["N", 0.5, 0.3333, 0.1272], ["N", 0.6667, 0.6667, 0.1272], ["N", 0.8333, 1.0, 0.1272], ["N", 0.6667, 0.1667, 0.1272], ["N", 0.8333, 0.5, 0.1272], ["N", 0.0, 0.8333, 0.1272], ["N", 1.0, 0.3333, 0.1272], ["Ga", 0.1667, 0.6667, 0.1699], ["Ga", 0.3333, 1.0, 0.1699], ["Ga", 0.1667, 0.1667, 0.1699], ["Ga", 0.3333, 0.5, 0.1699], ["Ga", 0.5, 0.8333, 0.1699], ["Ga", 0.5, 0.3333, 0.1699], ["Ga", 0.6667, 0.6667, 0.1699], ["Ga", 0.8333, 1.0, 0.1699], ["Ga", 0.6667, 0.1667, 0.1699], ["Ga", 0.8333, 0.5, 0.1699], ["Ga", 0.0, 0.8333, 0.1699], ["Ga", 1.0, 0.3333, 0.1699], ["N", 0.0, 0.5, 0.1839], ["N", 0.1667, 0.8333, 0.1839], ["N", 0.0, 0.0, 0.1839], ["N", 0.1667, 0.3333, 0.1839], ["N", 0.3333, 0.6667, 0.1839], ["N", 0.3333, 0.1667, 0.1839], ["N", 0.5, 0.5, 0.1839], ["N", 0.6667, 0.8333, 0.1839], ["N", 0.5, 0.0, 0.1839], ["N", 0.6667, 0.3333, 0.1839], ["N", 0.8333, 0.6667, 0.1839], ["N", 0.8333, 0.1667, 0.1839], ["Ga", 0.0, 0.5, 0.2265], ["Ga", 0.1667, 0.8333, 0.2265], ["Ga", 0.0, 0.0, 0.2265], ["Ga", 0.1667, 0.3333, 0.2265], ["Ga", 0.3333, 0.6667, 0.2265], ["Ga", 0.3333, 0.1667, 0.2265], ["Ga", 0.5, 0.5, 0.2265], ["Ga", 0.6667, 0.8333, 0.2265], ["Ga", 0.5, 0.0, 0.2265], ["Ga", 0.6667, 0.3333, 0.2265], ["Ga", 0.8333, 0.6667, 0.2265], ["Ga", 0.8333, 0.1667, 0.2265], ["N", 0.1667, 0.6667, 0.2405], ["N", 0.3333, 1.0, 0.2405], ["N", 0.1667, 0.1667, 0.2405], ["N", 0.3333, 0.5, 0.2405], ["N", 0.5, 0.8333, 0.2405], ["N", 0.5, 0.3333, 0.2405], ["N", 0.6667, 0.6667, 0.2405], ["N", 0.8333, 1.0, 0.2405], ["N", 0.6667, 0.1667, 0.2405], ["N", 0.8333, 0.5, 0.2405], ["N", 0.0, 0.8333, 0.2405], ["N", 1.0, 0.3333, 0.2405], ["H", 0.3333, 1.0, 0.2627], ["H", 0.1667, 0.1667, 0.2627], ["H", 0.3333, 0.5, 0.2627], ["H", 0.5, 0.8333, 0.2627], ["H", 0.6667, 0.6667, 0.2627], ["H", 0.6667, 0.1667, 0.2627], ["H", 0.8333, 0.5, 0.2627], ["H", 0.0, 0.8333, 0.2627], ["H", 1.0, 0.3333, 0.2627], ["O", 0.3272, 0.644, 0.7978], ["O", 0.0357, 0.9997, 0.9585], ["O", 0.7959, 0.8182, 0.6953], ["O", 0.9014, 0.1379, 0.6975], ["Ti", 0.1631, 0.4827, 0.8204], ["O", 0.9341, 0.1722, 0.8725], ["Ti", 0.5089, 0.4891, 0.7295], ["Ti", 0.5848, 0.9967, 0.778], ["O", 0.2434, 0.6411, 0.7137], ["O", 0.8829, 0.6888, 0.9569], ["O", 0.1688, 0.8857, 0.8105], ["O", 0.7777, 0.1081, 0.6475], ["O", 0.6233, 0.8579, 0.7908], ["O", 0.9874, 0.0189, 0.8322], ["Ti", 0.8183, 0.4716, 0.6802], ["O", 0.9067, 0.5021, 0.8549], ["Ti", 0.3336, 0.0171, 0.6725], ["Ti", 0.7815, 0.9937, 0.6724], ["O", 0.6741, 0.3685, 0.6519], ["O", 0.5564, 0.1162, 0.7488], ["O", 0.1953, 0.9961, 0.9202], ["O", 0.432, 0.2154, 0.8042], ["O", 0.4525, 0.0262, 0.8476], ["Ti", 0.0139, 0.0606, 0.8746], ["Ti", 0.6652, 0.0071, 0.9437], ["O", 0.3991, 0.4022, 0.8542], ["O", 0.1099, 0.4642, 0.8579], ["Ti", 0.8657, 0.2973, 0.7834], ["Ga", 0.1954, 0.4764, 0.736], ["Ti", 0.0017, 0.8842, 0.8034], ["O", 0.0201, 0.8358, 0.7146], ["O", 0.2736, 0.0538, 0.7491], ["O", 0.7705, 0.327, 0.7032], ["Ti", 0.1253, 0.5335, 0.6774], ["O", 0.9377, 0.8004, 0.7677], ["O", 0.5283, 0.4776, 0.9612], ["Ti", 0.639, 0.6661, 0.6745], ["O", 0.9406, 0.91, 0.8998], ["O", 0.9624, 0.4625, 0.6527], ["Ga", 0.1412, 0.7541, 0.7189], ["Ti", 0.3409, 0.2547, 0.8789], ["O", 0.0154, 0.5266, 0.9601], ["O", 0.673, 0.1639, 0.8033], ["O", 0.2628, 0.6263, 0.6523], ["O", 0.6689, 0.8608, 0.9591], ["O", 0.3702, 0.5198, 0.7483], ["O", 0.499, 0.9894, 0.9622], ["O", 0.4839, 0.8196, 0.7462], ["Ga", 0.2608, 0.9554, 0.8474], ["O", 0.8359, 0.4388, 0.7892], ["O", 0.3173, 0.6515, 0.9621], ["O", 0.5085, 0.6751, 0.6974], ["O", 0.3581, 0.1861, 0.6499], ["Ti", 0.9439, 0.1707, 0.7347], ["O", 0.2437, 0.3506, 0.8093], ["Ga", 0.0788, 0.1808, 0.8085], ["O", 0.5087, 0.3614, 0.7515], ["Ti", 0.5786, 0.2102, 0.8328], ["Ti", 0.5429, 0.0906, 0.8896], ["O", 0.1731, 0.7785, 0.862], ["O", 0.0074, 0.6005, 0.6964], ["O", 0.7041, 0.4885, 0.9136], ["Ti", 0.3619, 0.0106, 0.9381], ["O", 0.6119, 0.9797, 0.6975], ["O", 0.8804, 0.7169, 0.8226], ["O", 0.6645, 0.0404, 0.9042], ["Ti", 0.2318, 0.7597, 0.7922], ["O", 0.4871, 0.2317, 0.8715], ["O", 0.0094, 0.6849, 0.9128], ["O", 0.3162, 0.8865, 0.7025], ["O", 0.8423, 0.6752, 0.6548], ["O", 0.2036, 0.8339, 0.9593], ["O", 0.5259, 0.1776, 0.9235], ["O", 0.1604, 0.7365, 0.7581], ["O", 0.1324, 0.3928, 0.699], ["O", 0.3419, 0.1568, 0.9621], ["O", 0.1349, 0.2167, 0.7328], ["O", 0.5243, 0.5625, 0.8013], ["O", 0.1667, 0.0777, 0.6947], ["Ti", 0.8304, 0.5346, 0.8232], ["O", 0.1759, 0.2946, 0.9606], ["Ti", 0.4999, 0.6836, 0.7781], ["O", 0.3859, 0.9372, 0.9049], ["O", 0.0752, 0.0617, 0.7808], ["Ti", 0.0801, 0.6221, 0.8808], ["Ga", 0.9789, 0.853, 0.6729], ["O", 0.1702, 0.2975, 0.6515], ["Ti", 0.8569, 0.5193, 0.9341], ["O", 0.7936, 0.1342, 0.7592], ["Ga", 0.6167, 0.1477, 0.71], ["Ti", 0.118, 0.0359, 0.7365], ["Ti", 0.4469, 0.8028, 0.7091], ["Ti", 0.8298, 0.7955, 0.7365], ["O", 0.6453, 0.6704, 0.7478], ["O", 0.2087, 0.0803, 0.8605], ["O", 0.1491, 0.884, 0.6533], ["O", 0.0212, 0.364, 0.7539], ["Ti", 0.5579, 0.3723, 0.9366], ["O", 0.7121, 0.2276, 0.8607], ["O", 0.6596, 0.5187, 0.6985], ["O", 0.656, 0.8143, 0.6501], ["O", 0.9005, 0.9807, 0.7398], ["O", 0.8056, 0.1529, 0.9607], ["O", 0.6395, 0.4115, 0.8289], ["Ti", 0.0154, 0.8598, 0.9301], ["Ga", 0.4424, 0.1797, 0.7643], ["Ti", 0.9024, 0.3225, 0.8721], ["O", 0.5276, 0.5076, 0.6503], ["O", 0.9429, 0.9805, 0.6522], ["Ti", 0.194, 0.258, 0.6881], ["O", 0.3812, 0.3671, 0.6982], ["O", 0.9143, 0.4099, 0.9055], ["Ti", 0.202, 0.1803, 0.9385], ["O", 0.4382, 0.9795, 0.6498], ["O", 0.0904, 0.5903, 0.8101], ["O", 0.4132, 0.9243, 0.7918], ["O", 0.713, 0.3798, 0.9606], ["O", 0.2085, 0.6239, 0.906], ["Ga", 0.5042, 0.338, 0.6716], ["O", 0.3813, 0.3088, 0.9176], ["Ti", 0.4425, 0.392, 0.817], ["O", 0.4809, 0.176, 0.6938], ["O", 0.9877, 0.2942, 0.8112], ["O", 0.1471, 0.1936, 0.8996], ["Ti", 0.1851, 0.6595, 0.9429]]}, "definitions": "The barrier for holes is the channel's valence edge less the insulator's, and that for electrons is the insulator's conduction edge less the channel's. By our own rule, the glass's valence edge passes over one filled level for every 20 anions, which in oxides usually puts it 0.2 to 0.7 eV under the highest, and with nitrogen can put it further. Its conduction edge passes over up to as many empty levels that are spread over fewer than ten atoms.", "run_times": ["r²SCAN and HSE06 on the channel's crystal (4 atoms): 11 s on 16 vCPUs (Intel Xeon).", "melt, quench and vibrations of the glass with PET-MAD, 6 runs (116 atoms): 2,723 to 2,980 s each on 4 vCPUs (AMD EPYC).", "r²SCAN relaxation of the glass in the DFT code, 6 runs (116 atoms): 163 to 1,344 s each on 16 vCPUs (AMD EPYC).", "levels of the glass in the DFT code, once with HSE06 and twice with dielectric-dependent PBE0, 6 runs (116 atoms): 419 to 991 s each on 16 vCPUs (AMD EPYC, Intel Xeon).", "melt and quench of the insulator on the channel with PET-MAD, 10 runs (293 atoms): 1,425 to 4,630 s each on 16 vCPUs (AMD EPYC).", "r²SCAN relaxation of the stack in the DFT code, 10 runs (383 atoms): 348 to 1,400 s each on 16 vCPUs (AMD EPYC, Intel Xeon)."]}